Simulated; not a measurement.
{"formula": "ZnGeP2", "space_group": "I-42d", "property": "relaxed structure and ground state", "method": {"name": "PBE", "program": "dft", "in_general": "The crystal is relaxed with density functional theory in a plane-wave PAW code, using PBE, a GGA functional, with spin. DFT starts from a learned potential's guess (PET-MAD or PET-OMat) where that lies near the starting structure, and from the starting structure too where the guess goes far. A few collinear magnetic orders are tried wherever a moment survives, and the relaxation keeps the starting symmetry unless such an order lowers it. All this is at 0 K, for perfectly ordered crystals, without zero-point energy, spin–orbit coupling, a Hubbard U or long-range dispersion forces."}, "structure": {"cell": {"a": 5.5, "c": 10.842}, "sites": [["Zn", "4a", 0, 0, 0], ["Ge", "4b", 0, 0, 0.5], ["P", "8d", 0.2534, 0.25, 0.125]], "relaxed_in": "PBE", "starting_structure": "a measured one from the Crystallography Open Database", "before_relaxation": {"space_group": "I-42d", "cell": {"a": 5.46, "c": 10.76}, "sites": [["Zn", "4a", 0, 0, 0], ["Ge", "4b", 0, 0, 0.5], ["P", "8d", 0.264, 0.25, 0.125]]}}, "values": {"volume_Å3_per_atom": 20.5, "density_g_per_cm3": 4.05, "formation_energy_eV_per_atom": -0.234, "band_gap_eV": 1.14, "least_direct_gap_eV": 1.18, "magnetic_order": "none"}, "measured": ["Measured at an unlisted temperature: a = 5.460 Å and c = 10.760 Å (Pfister, Acta Crystallographica 11, 221, 1958; COD 2310649). The relaxed volume is 2.2% larger. In the measured cell, the relaxed fractional coordinates put every atom within 0.06 Å of its measured place."], "notes_on_the_results": {"notes": ["Relaxed ZnGeP₂: space group I-42d, 8 atoms in the primitive cell, 20.50 Å³ per atom, 4.05 g/cm³", "Neighbours: Zn has 4 P at 2.38 Å [ZnP₄ tetrahedron]. Ge has 4 P at 2.36 Å [GeP₄ tetrahedron]. P has 2 Ge at 2.36 Å and 2 Zn at 2.38 Å. The shortest Zn–Zn distance is 3.86 Å, Zn–Ge 3.86 Å and Ge–Ge 3.86 Å.", "Formation energy: −0.234 eV per atom, from hcp Zn (space group P6_3/mmc), Ge (space group Fd-3m) and black P (space group Cmce; measured enthalpies start from red P or else from white P, which lies higher).", "Magnetism: no moments survive from a start with parallel spins.", "Band gap (PBE): 1.14 eV, indirect, from Γ to the zone-boundary point k = (0.5, 0.5, 0). The least direct gap is 1.18 eV, at Γ. Here k is in the reciprocal axes of the conventional cell."]}, "run_times": {"this_calculation": ["PBE single point, 2 runs (8 atoms): 8 s (245 k-points) and 11 s (75 k-points, spin-polarised) on 4 vCPUs (Intel Xeon).", "PBE relaxation (8 atoms, 75 k-points, 5 steps): 12 s on 4 vCPUs (Intel Xeon).", "PBE single point with band energies, 2 runs (8 atoms, 75 k-points): 7 s (bands at 25 k-points) and 12 s (bands at 61 k-points) on 4 vCPUs (Intel Xeon).", "Together these used 3.3 vCPU-minutes."]}}